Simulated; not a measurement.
{"formula": "NiInZrS3", "space_group": "P2_1/m", "property": "Bader charges", "method": {"name": "r²SCAN, with Bader's analysis of the density", "program": "our DFT code", "known_error": "In our tests on over 100 crystals, our DFT code's and VASP's mean charges of an element differed by 0.01 e in the median, and by about 0.3 e at most, in perchlorates, where our DFT code's match a calculation with all the electrons."}, "notes": ["Sites are numbered by element in the order of the structure's list, and are given only where an element's atoms differ by 0.05 e or more.", "A Bader charge is not an oxidation state: in a salt it's usually smaller, and in an alloy it also counts how the atoms share the space.", "Our own script averages the atoms' charges, and gives any maximum of the density on a bond between two like atoms of a non-metal or metalloid to those atoms.", "Electrons between the atoms, as in an electride, count as an atom's unless the density has a maximum there.", "The remaining notes are on the crystal's structure and ground state.", "Without a U, r²SCAN can turn an insulating sulfide or selenide with moments into a metal, as r²SCAN did GaV₄S₈ in our tests, though most such metals had no gap in HSE06 either.", "r²SCAN can give a metal moments that are too large, or that the real one lacks, and can choose the wrong order."], "caution": "The crystal's structure or ground state is in some doubt; see the notes after the results.", "structure": {"cell": {"a": 8.573, "b": 3.667, "c": 8.774, "beta": 111.05}, "sites": [["Ni", "2e", 0.0861, 0.25, 0.0924], ["In", "2e", 0.2162, 0.25, 0.7364], ["Zr", "2e", 0.6874, 0.25, 0.6661], ["S", "2e", 0.1185, 0.25, 0.364], ["S", "2e", 0.5335, 0.25, 0.3427], ["S", "2e", 0.8012, 0.25, 0.9741]], "relaxed_in": "r²SCAN", "starting_structure": "a calculated one from the Alexandria database"}, "values": {"mean_charges_e": {"Ni": 0.39, "In": 0.78, "Zr": 2.08, "S": -1.08}, "charges_of_unlike_sites_e": {"S1": -1.11, "S2": -1.22, "S3": -0.92}, "mean_basin_volumes_Å3": {"Ni": 11.7, "In": 26.4, "Zr": 12.5, "S": 25.6}}, "ground_state": {"method": "r²SCAN", "program": "our DFT code", "energy_above_hull_meV_per_atom": 85, "magnetic_order": "antiferromagnetic", "kind_of_order_is_decided_in_this_method": false}, "notes_on_the_results": {"notes": ["The remaining notes are on the crystal's structure and ground state.", "The magnetic order is undecided, since the lowest states are too close to rank with confidence."]}, "run_times": {"this_property": ["Our DFT code, r²SCAN single point with Bader charges (24 atoms, 168 k-points, spin-polarised): 93 s on 16 vCPUs (Intel Xeon)."]}}